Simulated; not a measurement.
{"formula": "CaMgB14", "space_group": "Imma", "property": "point defect", "of": {"defect": "Si on B's site", "site": ["B", "8h", 0, 0.1374, 0.3763]}, "method": {"name": "r²SCAN supercell at one k-point, searched from several starting structures in PBEsol, corrected for its size, and set against HSE06's band edges", "program": "VASP 6.6.1, with our DFT code for the band edges and the permittivity, and pydefect 0.10.1 for the correction"}, "notes": ["Only the nearest neighbours are listed, so longer bonds may be left out.", "The remaining notes are on the crystal's structure and ground state.", "The gap in r²SCAN is typically 20 to 30% too narrow, by our tests."], "caution": "Some of these results are doubtful; see the notes after them.", "structure": {"cell": {"a": 5.929, "b": 10.632, "c": 8.256}, "sites": [["Ca", "4e", 0, 0.25, 0.6395], ["Mg", "4c", 0.25, 0.25, 0.25], ["B", "8h", 0, 0.0829, 0.1716], ["B", "8h", 0, 0.1374, 0.3763], ["B", "8h", 0, 0.1654, 0.973], ["B", "16j", 0.158, 0.0599, 0.8392], ["B", "16j", 0.2482, 0.0772, 0.0455]], "relaxed_in": "r²SCAN", "starting_structure": "a calculated one from the Alexandria database"}, "values": {"host_band_gap_eV": 1.77, "stable_charges": [1, 0], "transition_levels": [{"charges": "+1/0", "above_valence_band_eV": 1.74, "below_conduction_band_eV": 0.03, "kind": "shallow donor"}], "formation_energy_with_fermi_level_at_valence_band_top_eV": {"+1": 1.18, "0": 2.92}, "formation_energy_with_fermi_level_in_mid_gap_eV": 2.07, "growth_for_these_energies": {"favours_the_defect": "most", "chemical_potentials_from_elements_at_0_K_eV": {"Si": -0.33, "B": -0.01}, "in_equilibrium_with": ["the phases into which the crystal would decompose, in its place", "solid Mg₂B₂₅ (structure by analogy)", "solid MgB₇ from the Materials Project", "solid MgSi₂B₁₂ from the Materials Project"]}}, "ground_state": {"method": "r²SCAN", "program": "our DFT code", "energy_above_hull_meV_per_atom": 22, "magnetic_order": "none"}, "notes_on_the_results": {"notes": ["Charges from +1 to −1 were calculated, in a supercell of 128 atoms whose images lie 10.2 Å apart. There, at one mean-value k-point, away from Γ, VASP relaxed twelve defect structures with PBEsol, and then, with r²SCAN, the best at each charge that the defect held. A relaxation stops, often at its first step in the second functional, once it is predicted to gain under 4 meV more in the first or 8 meV in the second, and that gain is counted. One that runs out of steps may have up to 50 meV left. The size correction (after Kumagai and Oba) uses a static permittivity of 11.5 to 12.6 by axis. Of three sites it is on the one that is lowest at a charge of +1, by 0.09 and 0.44 eV in PBEsol. Its other charges were started only there, and on another site its levels may differ. Of the five sites that B has, only three were calculated.", "Aligned by the mean electrostatic potential, HSE06's valence-band top lies 0.38 eV below r²SCAN's, and its conduction-band bottom 0.10 eV above r²SCAN's, whose gap is 1.29 eV with the supercell's settings. Unless it is said below, a deep level stays put while those edges move, so its depth changes by that edge's shift.", "The level (+1/0) is shallow: no deeper state of its electron was found by a search that began in PBEsol, and a hydrogen-like model with a calculated band mass of 0.34 free-electron masses binds it by roughly 0.032 eV.", "At a charge of +1, it has 4 B at 1.91 to 2.32 Å, where B had 4 B at 1.75 to 2.39 Å.", "These energies put the crystal 22 meV per atom above its competing phases of other formulas, which is within the functional's error, so it is taken as level with them, which narrows the chemical potentials' range or fixes them.", "At a charge of −1 the extra electrons spread widely from each of the search's usual starting structures that settled in PBEsol, whose conduction band lies too low. So four distorted starting structures were relaxed again at a k-point where that band lies 0.83 eV higher. None gave a settled structure with those electrons localised in the gap. A DX centre isn't ruled out."], "on_the_method": {"known_error": "Twenty donors' levels were 0.15 eV from measured ones on average, but the seven deeper than 0.1 eV were 0.4 off and the worst 1.4; formation energies were 0.5 eV off for Schottky and Frenkel pairs, nearly all in halides, and a like calculation of neutral oxygen vacancies was 0.8 eV off."}}, "run_times": {"this_property": ["Our DFT code, r²SCAN single point (32 atoms, 45 k-points): 6 s on 4 vCPUs (AMD EPYC).", "Our DFT code, HSE06 single point with band energies (32 atoms, 75 k-points, bands at 5 k-points): 2.4 min on 16 vCPUs (AMD EPYC).", "Our DFT code, r²SCAN single point with band energies (32 atoms, 75 k-points, bands at 4 k-points): 9 s on 4 vCPUs (AMD EPYC).", "Our DFT code, r²SCAN DFPT Γ-point phonons, permittivity and Born charges with their ground state (32 atoms, 72 k-points, further k-points of its own for the field's response): 73 s on 16 vCPUs (AMD EPYC).", "pydefect, finite-size charge corrections, 11 runs: 2 to 3 s each on 4 vCPUs (AMD EPYC), summing to 31 s.", "Its runs, timed or not, include those on the perfect crystal, and any on an element, but not those behind its hull of competing phases."]}}